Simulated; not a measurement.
{"formula": "Lu4MnS7", "space_group": "Cm", "property": "refractive index and optical absorption", "method": {"name": "r²SCAN by independent particles, moved to HSE06's gap, without excitons, local fields, phonons or spin–orbit coupling", "program": "dft", "known_error": "We have no test on magnets, and in our tests on 54 other crystals with direct gaps over 1.2 eV, it missed the refractive index measured below the gap by 3% on average."}, "notes": ["In a magnet one shift for all transitions is crude, and those within an ion's own shell, which colour many such crystals, are missing.", "The onsets share the error of HSE06's gap. In our tests on eight chalcogenides of divalent manganese, HSE06 missed the measured gap by 0.3 eV on average, and was about 1 eV too narrow in the one oxide.", "The remaining notes are on the crystal's structure and ground state.", "r²SCAN can choose the wrong magnetic order, or give one to a crystal that really has none."], "caution": "Some of these results are doubtful; see the notes after them.", "values": {"refractive_index_at_long_wavelengths": 2.54, "electronic_permittivity": 6.47, "refractive_index_at_589_nm": 2.71, "refractive_index_at_589_nm_by_polarisation": {"nearly perpendicular to the ab plane": 2.65, "at 6° from a": 2.72, "at 4° from b": 2.75}, "birefringence_at_long_wavelengths": 0.09, "birefringence_at_589_nm": 0.103, "abbe_number": null, "onset_of_direct_absorption_at_1_per_μm_eV": 2.65, "onset_above_band_gap_eV": 0.82, "onset_of_direct_absorption_at_10_per_μm_eV": 3.53, "direct_absorption_at_589_nm_per_μm": 0.018, "efficiency_of_an_ideal_solar_cell_0.5_μm_thick_by_direct_absorption_percent": 9.9}, "structure": {"cell": {"a": 12.327, "b": 3.714, "c": 11.298, "beta": 104.73}, "sites": [["Lu", "2a", 0, 0, 0], ["Lu", "2a", 0.1133, 0, 0.4351], ["Lu", "2a", 0.3057, 0, 0.2022], ["Lu", "2a", 0.6942, 0, 0.8029], ["Mn", "2a", 0.8856, 0, 0.5839], ["S", "2a", 0.0367, 0, 0.7832], ["S", "2a", 0.2638, 0, 0.6509], ["S", "2a", 0.3402, 0, 0.9537], ["S", "2a", 0.4953, 0, 0.5052], ["S", "2a", 0.6593, 0, 0.0562], ["S", "2a", 0.742, 0, 0.3627], ["S", "2a", 0.9619, 0, 0.2192]], "relaxed_in": "r²SCAN", "starting_structure": "a calculated one from the Materials Project"}, "ground_state": {"method": "r²SCAN", "program": "dft", "energy_above_hull_meV_per_atom": 48, "magnetic_order": "antiferromagnetic"}, "notes_on_the_results": {"notes": ["Every transition is moved up by 0.81 eV, which makes the least direct gap 2.09 eV, as in HSE06. The band gap in HSE06 is 1.83 eV, and without phonons nothing is absorbed between the two.", "The transition across r²SCAN's least direct gap is forbidden or nearly so: its Kane energy 2|p|²/m is under 0.01 eV. The first transition at that point whose mean Kane energy is 1 eV or more lies 1.92 eV higher.", "Direct absorption that is under 1 per μm, but can still matter in a thick piece, begins at the least direct gap of 2.09 eV.", "Some polarisation reaches 1 per μm at 2.29 eV, and at 2.86 eV all of them do, a spread of 0.56 eV. The first polarisation lies at 43° from a and the last at 13° from c, 74° apart. In between, the strongest absorption falls back to 1.4 per μm, at 2.61 eV.", "Up to 9 eV, the mean ε₂, smoothed by 0.1 eV, has a peak of 9.8 at 6.0 eV.", "Light of 589 nm lies above the direct gap, so the index there is the real part of a complex one, which we haven't tested and which can change fast with the wavelength. The mean index rises by 0.1195 from 656 to 486 nm, for an Abbe number of 14.3, which doesn't count, since the crystal absorbs at or near those wavelengths.", "Sunlight (AM1.5G) offers 18.7 mA/cm² above the band gap of 1.83 eV, of which a film 500 nm thick on a mirror, with no reflection at its front, absorbs 7.1 by direct transitions. With only the radiative loss of a perfect absorber with that gap, a film's efficiency would be 9.9%.", "The remaining notes are on the crystal's structure and ground state.", "Without a U, the gap in r²SCAN of a compound with moments on an open d shell can be several times too narrow."]}, "run_times": {"this_property": ["HSE06 single point with band energies (24 atoms, 18 k-points, bands at 7 k-points, spin-polarised): 1.8 min on 32 vCPUs (Intel Xeon).", "r²SCAN single point with independent-particle optics (24 atoms, 80 k-points, 40-point k-mesh for the optics, 302 bands, k·p interpolation between the k-points, spin-polarised): 4.6 min on 16 vCPUs (Intel Xeon).", "r²SCAN single point with independent-particle optics (24 atoms, 80 k-points, 1 k-point for the optics, 84 empty bands, spin-polarised): 2.8 min on 16 vCPUs (Intel Xeon).", "Together these used 2.9 vCPU-hours."]}}